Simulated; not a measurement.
{"formula": "MoRuRhIr", "space_group": "Pmmm", "property": "Mössbauer parameters", "of": {"nucleus": "193Ir"}, "method": {"name": "r²SCAN", "program": "dft", "known_error": "These runs use's own PAW data, which differ from the ground state's."}, "notes": ["Spin–orbit coupling is left out, which can move the gradients at and beside Ir. In our tests it moved some heavy elements' by next to nothing, and Bi's in Bi₂Se₃ by over half."], "values": {"sites": {"Ir": {"isomer_shift_mm_per_s": 1.1, "quadrupole_splitting_mm_per_s": 0.48, "Vzz_1e21_V_per_m2": 3.07, "asymmetry": 0.25, "Vzz_axis": "along a"}}}, "structure": {"cell": {"a": 3.808, "b": 3.828, "c": 3.879}, "sites": [["Mo", "1a", 0, 0, 0], ["Ru", "1f", 0.5, 0.5, 0], ["Rh", "1g", 0, 0.5, 0.5], ["Ir", "1d", 0.5, 0, 0.5]], "relaxed_in": "r²SCAN", "starting_structure": "a calculated one from the Alexandria database"}, "ground_state": {"method": "r²SCAN", "program": "dft", "energy_above_hull_meV_per_atom": 73, "magnetic_order": "none"}, "notes_on_the_results": {"notes": ["The parameters are for atoms at rest. Velocities are for the γ ray of 73 keV. The splitting has the sign of eQVzz, for the ground level's tabulated quadrupole moment Q of +751 mb (Stone, IAEA, INDC(NDS)-0833, 2021).", "By Löwdin's projections in the DFT code, Ir's d orbitals hold 7.83 electrons, and dxy + dx²−y² − (dxz + dyz)/2 − dz² is −0.01, with z along the axis of Vzz. These counts move charge from anions to cations, so they compare only between sites with like neighbours, and to about 0.03 electron. A positive imbalance makes Vzz more positive, but uneven p orbitals, which aren't counted, often outweigh it.", "The isomer shift is against Ir metal, from the density at the nucleus by a straight line that is fitted to the measured shifts of 7 sites. So few sites make the known error itself unsure, and five of them are complex ions, which we calculated in salts of our own choice."]}, "run_times": {"this_property": ["r²SCAN single point with electric field gradients (4 atoms, 17,640 k-points): 4.0 min on 4 vCPUs (Intel Xeon).", "r²SCAN single point with electric field gradients on a coarser k-mesh as a check (4 atoms, 6,750 k-points): 83 s on 4 vCPUs (Intel Xeon).", "r²SCAN single point (4 atoms, 3,718 k-points): 25 s on 4 vCPUs (AMD EPYC).", "Together these used 23 vCPU-minutes."]}}